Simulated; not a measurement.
{"formula": "Ti3TaFe8", "space_group": "R3m", "property": "electric field gradients and quadrupole couplings", "method": {"name": "r²SCAN", "program": "dft", "known_error": "In our tests on 74 crystals, none a known magnet or with a U, 83 quadrupole couplings lay typically 10% from the measured ones, but small ones can be far off, and in four salts with nearly degenerate d orbitals Fe's Mössbauer splittings were mostly 1.6 to 3 times too large."}, "notes": ["The gradients are for atoms at rest. Vzz is the tensor's principal value of largest size. A coupling is the size of eQVzz/h, for the isotope's tabulated quadrupole moment Q (Stone, IAEA, INDC(NDS)-0833, 2021). A site's number counts its element's sites in the structure's order.", "Spin–orbit coupling is left out, which can move the gradients at and beside Ta. In our tests it moved some heavy elements' by next to nothing, and Bi's in Bi₂Se₃ by over half.", "The gradients are those of the magnetic state, whose order, uneven filling of the orbitals or slight distortion can give a site a gradient or an asymmetry that the structure's symmetry forbids. Where it makes a site's atoms differ, the largest is given. An NQR line leaves out the hyperfine field of that order, which would split it.", "The remaining notes are on the crystal's structure and ground state.", "r²SCAN puts the magnetic metals Cr, Fe and Co too low in energy beside many of their compounds, so one that has been made can seem unstable, most of all where that element is among its competing phases.", "r²SCAN can give a metal moments that are too large, or that the real one lacks, and can choose the wrong order."], "caution": "Some of these results are doubtful; see the notes after them.", "values": {"sites": {"Ti1": {"Vzz_1e21_V_per_m2": 0.51, "asymmetry": 0.0, "Vzz_axis": "along c (towards a neighbouring Ti)", "isotope": "49Ti", "quadrupole_coupling_size_MHz": 3.05, "highest_NQR_line_MHz": 0.654}, "Ti2": {"Vzz_1e21_V_per_m2": 0.1, "asymmetry": 0.0, "Vzz_axis": "along c (towards a neighbouring Ti)", "isotope": "49Ti", "quadrupole_coupling_size_MHz": 0.579, "highest_NQR_line_MHz": 0.124}, "Ti3": {"Vzz_1e21_V_per_m2": -0.51, "asymmetry": 0.0, "Vzz_axis": "along c (towards a neighbouring Ta)", "isotope": "49Ti", "quadrupole_coupling_size_MHz": 3.03, "highest_NQR_line_MHz": 0.65}, "Ta": {"Vzz_1e21_V_per_m2": -0.74, "asymmetry": 0.0, "isotope": "181Ta", "quadrupole_coupling_size_MHz": 56.7, "highest_NQR_line_MHz": 12.1}, "Fe1": {"Vzz_1e21_V_per_m2": -5.53, "asymmetry": 0.0}, "Fe2": {"Vzz_1e21_V_per_m2": -6.2, "asymmetry": 0.0}, "Fe3": {"Vzz_1e21_V_per_m2": -6.15, "asymmetry": 0.11}, "Fe4": {"Vzz_1e21_V_per_m2": -5.57, "asymmetry": 0.1}}}, "structure": {"cell": {"a": 4.829, "c": 23.66}, "sites": [["Ti", "3a", 0, 0, 0], ["Ti", "3a", 0, 0, 0.1246], ["Ti", "3a", 0, 0, 0.4984], ["Ta", "3a", 0, 0, 0.6239], ["Fe", "3a", 0, 0, 0.3118], ["Fe", "3a", 0, 0, 0.8117], ["Fe", "9b", 0.1667, 0.8333, 0.395], ["Fe", "9b", 0.1664, 0.8336, 0.8951]], "relaxed_in": "r²SCAN", "starting_structure": "a guess, made by putting other elements into another crystal's structure, and relaxing or resizing it with learned potentials"}, "ground_state": {"method": "r²SCAN", "program": "dft", "energy_above_hull_meV_per_atom": 2, "magnetic_order": "ferrimagnetic"}, "notes_on_the_results": {"notes": ["At Ti2, a coarser mesh of k-points changes the gradient by 6%.", "At Ta, Fe1, Fe2, Fe3 and Fe4, a coarser mesh of k-points may change the gradient by up to a quarter, or by 0.04 × 10²¹ V/m² where it is small."]}, "run_times": {"this_property": ["r²SCAN single point with electric field gradients, 2 runs (12 atoms, spin-polarised): 59 s (500 k-points) and 90 s (1,323 k-points) on 16 vCPUs (AMD EPYC)."]}}